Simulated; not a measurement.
{"formula": "Au4GaSn", "space_group": "C2/m", "property": "Mössbauer parameters", "of": {"nucleus": "119Sn"}, "method": {"name": "r²SCAN", "program": "dft", "known_error": "In our tests its isomer shifts missed 27 measured ones by 0.12 mm/s on average, and its splittings were typically a quarter off, and too large for tin(II)."}, "notes": ["The parameters are for atoms at rest. Velocities are for the γ ray of 23.87 keV. The splitting has the sign of eQVzz, for the excited level's tabulated quadrupole moment Q of −132 mb (Stone, IAEA, INDC(NDS)-0833, 2021).", "The isomer shift is against CaSnO₃ or SnO₂, from the density at the nucleus by a straight line that is fitted to the measured shifts of 27 sites. How well it ranks similar crystals hasn't been tested.", "Spin–orbit coupling is left out, which can move the gradients at and beside Au and Sn. In our tests it moved some heavy elements' by next to nothing, and Bi's in Bi₂Se₃ by over half."], "structure": {"cell": {"a": 5.21, "b": 5.33, "c": 8.201, "beta": 93.53}, "sites": [["Au", "4i", 0.0337, 0, 0.6782], ["Au", "4i", 0.4491, 0, 0.1601], ["Ga", "2a", 0, 0, 0], ["Sn", "2d", 0, 0.5, 0.5]], "relaxed_in": "r²SCAN", "starting_structure": "a calculated one from the Alexandria database"}, "values": {"sites": {"Sn": {"isomer_shift_mm_per_s": 2.37, "quadrupole_splitting_mm_per_s": 1.35, "Vzz_1e21_V_per_m2": -16.0, "asymmetry": 0.33, "Vzz_axis": "towards a neighbouring Au"}}}, "ground_state": {"method": "r²SCAN", "program": "dft", "energy_above_hull_meV_per_atom": 61, "magnetic_order": "none"}, "notes_on_the_results": {"notes": ["By Löwdin's projections, Sn's valence shell holds 1.70 s and 2.74 p electrons, of which the p orbital along the axis of Vzz holds 1.06 electrons, and the two across it 0.84 each on average. These counts move charge from anions to cations, so they compare only between sites with like neighbours, and to about 0.03 electron. In our tests such counts followed large changes of a gradient, but not always those of about 10%. In a few test crystals an s electron was worth about +3.6 mm/s of shift, and a p electron −0.4."]}, "run_times": {"this_property": ["r²SCAN single point with electric field gradients, 2 runs (6 atoms): 20 s (1,690 k-points) and 31 s (3,610 k-points) on 16 vCPUs.", "r²SCAN single point (6 atoms, 800 k-points): 50 s on 4 vCPUs (AMD EPYC).", "Together these used 17 vCPU-minutes."]}}